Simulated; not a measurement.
{"formula": "MoS2", "space_group": "R3m", "property": "surface energy and band edges", "of": {"face": "(0 0 0 1)", "terminations": ["S, with Mo at 1.55 Å beneath it as cut", "S, with Mo at 1.56 Å beneath it as cut"]}, "method": {"name": "r²SCAN+rVV10 on a slab, with HSE06 for the band edges that are marked so", "program": "dft", "known_error": "In our tests on ten faces, ionisation energies were on average 0.4 eV off in HSE06 and 0.8 in r²SCAN, and up to 1.1 and 1.7 too low (MgO), and seven faces' affinities 0.3 and 0.4 eV off on average, and up to 0.9 and 1.2; the surface energy is untested."}, "notes": ["Layers, chains or molecules can stay where they began, with forces under the limit, so the outer atoms' moves are unsure.", "The cut breaks no bond between nearest neighbours.", "The slab's two sides differ, so its energy and stress are their means, and any pair of numbers is in the order of the terminations.", "The slab is bare and stoichiometric. A learned potential (PET-OMat) chose its cut, and r²SCAN+rVV10 relaxed it from the crystal's own positions, with its middle held. A reconstruction may have been missed."], "caution": "The crystal's structure or ground state is in some doubt; see the notes after the results.", "structure": {"cell": {"a": 3.175, "c": 18.585}, "sites": [["Mo", "3a", 0, 0, 0], ["S", "3a", 0, 0, 0.2497], ["S", "3a", 0, 0, 0.417]], "relaxed_in": "r²SCAN+rVV10", "starting_structure": "a measured one from the Crystallography Open Database", "slab": {"atoms": 12, "thickness_A": 24.8, "surface_cell": {"a": 3.18, "b": 3.18, "gamma": 120.0}}}, "values": {"mean_surface_energy_J_per_m2": 0.19, "cleavage_energy_meV_per_A2": 23.9, "ionisation_energy_eV": [5.37, 5.54], "electron_affinity_eV": [4.34, 4.52], "ionisation_energy_hse06_eV": [5.6, 5.76], "electron_affinity_hse06_eV": [4.17, 4.34], "mean_tensile_surface_stress_averaged_over_directions_N_per_m": 0.1, "outer_atoms_move_out_from_slab_middle_A": [{"S": 0.0}, {"S": 0.0}]}, "measured": ["Measured on MoS2 (P63/mmc): electron affinity 4 eV.", "Measured on MoS2 (2H monolayer, P63/mmc): ionisation energy 6.02 eV (monolayer, UPS)."], "ground_state": {"method": "r²SCAN+rVV10", "program": "dft", "energy_above_hull_meV_per_atom": 0, "magnetic_order": "none"}, "notes_on_the_results": {"notes": ["The remaining notes are on the crystal's structure and ground state.", "At its size, the gap in r²SCAN+rVV10 is typically 20 to 40% too narrow, by our tests, and can be under half the real one."]}, "run_times": {"this_property": ["The learned potential PET-OMat, first guess at the structure, which DFT may not use (3 atoms): 8 s on 4 vCPUs (Intel Xeon).", "The learned potential PET-OMat, screening and relaxations of candidate slabs (at most 128 atoms, 12 faces): 2.1 min on 16 vCPUs (AMD EPYC).", "r²SCAN+rVV10 single point, 5 runs: from 10 s (3 atoms, 196 k-points) to 41 s (12 atoms, 49 k-points, cell with vacuum) on 4 vCPUs (Intel Xeon), summing to 1.7 min.", "r²SCAN+rVV10 relaxation in a fixed cell, 2 runs (36 k-points, cell with vacuum, 2 steps): 25 s (12 atoms) and 57 s (9 atoms) on 4 vCPUs.", "r²SCAN+rVV10 single point with band energies, 3 runs: from 5 s (3 atoms, 196 k-points, bands at 1 k-point) to 56 s (12 atoms, 49 k-points, bands at 19 k-points, cell with vacuum) on 4 vCPUs, summing to 67 s.", "HSE06 single point with band energies (3 atoms, 432 k-points, bands at 3 k-points): 28 s on 16 vCPUs (AMD EPYC).", "HSE06 single point (9 atoms, 16 k-points, cell with vacuum): 39 s on 16 vCPUs (Intel Xeon).", "Together these used 69 vCPU-minutes."]}}